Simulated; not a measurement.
{"formula": "YMn2O5", "space_group": "Pbam", "property": "surface energy and band edges", "of": {"face": "(0 1 0)", "termination": "2 O, with Y at 0.30 Å beneath it as cut"}, "method": {"name": "r²SCAN+U (U = 1.7 eV on Mn) on a slab", "program": "dft", "known_error": "Magnets with a gap are untested, and on ten faces of other crystals ionisation energies were on average 0.8 eV too low in r²SCAN and 0.4 eV off in HSE06, and up to 1.7 and 1.1 too low. No slab in those tests had a U."}, "notes": ["The slab was started in the crystal's magnetic order, and no other was tried at the face.", "The band edges are the crystal's own, and leave out the face's states in the gap.", "The moments are sizes, for each element's outermost atoms, however deep those lie. Each is within a sphere whose radius is about 0.4 of its atom's shortest bond, so a change in that bond at the face changes the value by that alone.", "The cut breaks 14.5 Y–O (2.32 to 2.47 Å) and 9.7 Mn–O (1.91 Å) bonds per nm², for the two new faces together.", "The slab is bare and stoichiometric. A learned potential (PET-OMat) chose its cut and starting positions, from which r²SCAN+U relaxed it, with its middle held. A reconstruction may have been missed.", "The remaining notes are on the crystal's structure and ground state.", "In our tests on oxides, the gap in r²SCAN with a U missed measured ones by 0.5 eV on average, and was about as often too wide as too narrow.", "r²SCAN+U can choose the wrong magnetic order, or give one to a crystal that really has none."], "caution": "Some of these results are doubtful; see the notes after them.", "values": {"surface_energy_J_per_m2": 2.63, "ionisation_energy_eV": 4.9, "electron_affinity_eV": 3.13, "gap_at_face_eV": 0.58, "empty_surface_states_below_conduction_bottom_eV": 1.18, "tensile_surface_stress_averaged_over_directions_N_per_m": -2.2, "outer_atoms_move_out_from_slab_middle_A": {"O": -0.04}, "moment_within_spheres_of_topmost_atoms_μB": {"Mn": 3.66}, "their_moment_within_spheres_in_the_crystal_μB": {"Mn": 3.27}}, "structure": {"cell": {"a": 7.266, "b": 8.49, "c": 5.686}, "sites": [["Y", "4g", 0.1379, 0.3288, 0], ["Mn", "4e", 0, 0, 0.2548], ["Mn", "4h", 0.0873, 0.6507, 0.5], ["O", "4f", 0, 0.5, 0.2713], ["O", "4g", 0.1624, 0.056, 0], ["O", "4h", 0.1512, 0.0675, 0.5], ["O", "8i", 0.1053, 0.794, 0.2428]], "relaxed_in": "r²SCAN+U (U = 1.7 eV on Mn)", "starting_structure": "a calculated one from the Materials Project", "slab": {"atoms": 128, "thickness_A": 34.0, "surface_cell": {"a": 5.69, "b": 7.27, "gamma": 90.0}}}, "ground_state": {"method": "r²SCAN+U", "program": "dft", "energy_above_hull_meV_per_atom": 0, "magnetic_order": "antiferromagnetic"}, "notes_on_the_results": {"notes": ["A calculation of the band edges in HSE06 failed.", "In the slab's middle, the orbitals that have a U started from the crystal's own filling. Near its faces they went on from a thinner slab's, which had started from that too. The free atoms were slightly shaken. Some or all of the outer Mn ions ended in another filling than the crystal's. The outer ions' other fillings weren't searched, and one may lie lower.", "Another cut of this face, which the learned potential puts about as low or lower, wasn't calculated to the end or failed a check."]}, "run_times": {"this_property": ["The learned potential PET-OMat, first guess at the structure, which DFT may not use (64 atoms): 12 s on 4 vCPUs (AMD EPYC).", "The learned potential PET-OMat, screening and relaxations of candidate slabs, 5 runs: from 38 s (at most 96 atoms) to 12 min (at most 200 atoms, 8 faces) on 16 vCPUs, summing to 19 min.", "r²SCAN+U relaxation in a fixed cell, 13 runs (spin-polarised): from 77 s (64 atoms, 9 k-points, cell with vacuum, 6 steps) to 18 min (128 atoms, 16 k-points, cell with vacuum, 7 steps) on 16 vCPUs, summing to 1.7 h.", "r²SCAN+U single point, 24 runs (spin-polarised): from 22 s (64 atoms, 20 k-points) to 16 min (192 atoms, 10 k-points, cell with vacuum) on 16 vCPUs, summing to 2.2 h.", "r²SCAN+U single point, 5 runs (spin-polarised, cell with vacuum): from 24 min (128 atoms, 80 k-points) to 36 min (192 atoms, 30 k-points) on 32 vCPUs (Intel Xeon), summing to 2.5 h.", "r²SCAN+U single point with band energies, 5 runs (spin-polarised): from 34 s (64 atoms, 12 k-points, bands at 1 k-point) to 50 min (192 atoms, 10 k-points, bands at 14 k-points, cell with vacuum) on 16 vCPUs, summing to 1.9 h.", "HSE06 single point with band energies (64 atoms, 8 k-points, bands at 3 k-points, spin-polarised): 2.4 min on 32 vCPUs (AMD EPYC).", "HSE06 single point, 3 runs (128 atoms, 3 k-points, spin-polarised, cell with vacuum): 2.0 to 3.8 h each on 32 vCPUs, summing to 7.9 h.", "HSE06 single point, unfinished (64 atoms, 9 k-points, spin-polarised, cell with vacuum): 20 h on 16 vCPUs (AMD EPYC).", "Together these used 752 vCPU-hours.", "These runs were for 7 cuts of its faces together."]}}